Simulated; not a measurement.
{"property": "adsorption energy", "adsorbate": "AcOH", "adsorbate_name": "acetic acid", "adsorbate_formula": "C2H4O2", "surface": "graphite(0001)", "series": ["Adsorption of AcOH on layered materials, changing the material"], "definition": "The energy of the slab with one adsorbate, less those of the relaxed clean slab and the free adsorbate, so that a negative one means binding. It has no zero-point, thermal or spin–orbit term.", "method": "Plane-wave PAW DFT, with a dipole correction and Gaussian smearing of 0.2 eV, extrapolated to none. r²SCAN+rVV10 relaxed the slabs at a cutoff of 570 eV with a shifted 3×3 mesh. rev-vdW-DF2 and RPBE-D3 are self-consistent single points on those structures, at 510 eV. D3 is the dftd3 library's, with zero damping for RPBE. The free adsorbate is in a box, at Γ with 0.01 eV of smearing. The DFT code's cutoffs are the middle of a smooth edge, and its single points have its search for lower electronic states. The slab's runs have no spin.", "slab": "The slab was cut from the bulk crystal, with 3 sheets. The lowest 2 are held. Its cell has 150 C, and one adsorbate on one side, which is 0.77 per nm².", "search": "The learned potential PET-MAD with D3 and another learned potential proposed poses from 240 starts and 48 further moves. DFT took a few steps in 10 trials, and went on to relax 3. The search was for the whole molecule, and didn't look for its reactions, whose products may lie much lower. Starts were put in contact, so a barrier may lie between the gas and a structure here.", "known_errors": "Against 9 measured energies of hydrocarbons, N₂ and CO on graphite or graphene, r²SCAN+rVV10 passed our check. It missed them by 0.01 eV on average (3% of their mean), and changes between like cases by 0.02 eV (7%). The other methods' errors in the energies were 6% in rev-vdW-DF2 and 6% in RPBE-D3. In 76 adsorptions of molecules on silicon and, less often, its oxide and nitride, mostly weak ones, the mean differences from our values corrected to CCSD(T) were 8% (0.05 eV) for r²SCAN+rVV10, 10% for rev-vdW-DF2, 12% for ωB97M-V, 15% for RPBE-D3 and 17% for HSE06-D3. In 70 random cases, two searches that were at least as thorough as this one differed by over 0.05 eV in five (by up to 1.2 eV, or about 50%), and in a sixth only one of them found a minimum with the molecule whole. So a lower structure is missed in a few per cent or more. In 25 cases, 1.3 to 2 times the area moved the energy by 0.02 eV on average (1%), and 0.19 at most. In 27 cases on nine crystalline faces, a slab half as thick again moved it by 0.01 eV on average (1%) and 0.08 at most, but on rutile TiO₂(110) the thickness moved it by up to 0.3 eV (12%).", "adsorption_energy_eV": {"r²SCAN+rVV10": -0.36, "rev-vdW-DF2": -0.32, "RPBE-D3": -0.3}, "agreement": "The 3 functionals agree on the sign. They span 0.06 eV, or 17% of r²SCAN+rVV10's value.", "in_r²SCAN+rVV10": {"geometry": {"about": "A bond here is a distance within 0.4 Å of the sum of two covalent radii, or 0.3 Å with H.", "binding": "No atom of it is within bonding distance of the surface, and it has no ordinary hydrogen bond.", "pair_that_comes_nearest_to_a_bond_ang": {"adsorbate C to surface C": 3.21}, "height_of_its_lowest_O_over_the_outermost_C_ang": 3.01, "its_most_changed_bonds_free_and_adsorbed_ang": {"C–H": [[1.09, 1.092], [1.085, 1.086], [1.091, 1.09]], "C–O": [[1.203, 1.205], [1.356, 1.354]], "O–H": [[0.968, 0.969]]}, "largest_move_in_the_slab_but_for_H_ang": {"C": 0.08}, "shortest_distance_to_its_periodic_images_ang": 8.36}, "parts_of_the_energy_eV": {"straining_the_slab": 0.0, "straining_the_adsorbate": 0.0, "joining_the_two_in_those_shapes": -0.36}, "rVV10's_term_within_the_whole_eV": -0.24, "bader_charges_e": {"net_on_the_adsorbate's_atoms": -0.01}, "dipole_of_the_free_adsorbate_debye": 1.77, "work_function_clean_and_covered_eV": [4.29, 4.23], "structure": {"about": "In Å, from the slab's nearest atom, with z along the outward normal.", "cell_ang": [[12.274, 0.0, 0.0], [-6.137, 10.629, 0.0], [0.0, 0.0, 28.0]], "adsorbate": ["C 1.71 -1.02 3.37", "C 1.58 -2.49 3.15", "O 2.49 -3.27 3.02", "O 0.29 -2.88 3.14", "H 1.03 -0.47 2.71", "H 2.73 -0.70 3.20", "H 1.42 -0.78 4.40", "H 0.29 -3.84 2.99"], "nearest_atoms_of_the_slab": ["C 0.00 0.00 0.00", "C 1.23 0.71 0.00", "C 0.00 -4.25 0.00", "C 0.00 -1.42 0.00", "C 2.46 0.00 0.00", "C 1.23 -3.54 -0.01", "C 2.46 -4.25 -0.01", "C 1.23 -2.13 -0.01", "C 2.46 -1.42 -0.01", "C 3.68 -3.54 0.00", "C -1.23 -3.54 0.01", "C 3.68 -2.13 0.00", "C 0.00 -5.67 0.01", "C -1.23 -2.12 0.00", "C 3.68 0.71 0.01", "C -1.23 0.71 0.01", "C 1.23 2.13 0.01", "C 2.46 -5.67 0.00"]}}, "orbital_levels_from_the_vacuum_eV": {"about": "An empty level within 1.2 eV of the vacuum is left out.", "r²SCAN+rVV10": {"free_adsorbate": {"highest_filled": -6.82}}}, "runs_below": "They are those on the slab with its adsorbate, and any that ran out of memory. The references' had like inputs, and are left out with their warnings. The first steps were stopped after six on purpose, which the DFT code can call a failure.", "run_times": ["relaxations with a learned potential, and not DFT (158 atoms): 28 s on one shared H100.", "search for poses with the learned potential PET-MAD-S 1.6.0 and D3 (158 atoms): 2,629 s on 16 vCPUs (AMD EPYC).", "r²SCAN+rVV10 first steps from several poses in the DFT code, 3 runs (158 atoms): 1,032 to 2,302 s each on 8 vCPUs (AMD EPYC, Intel Xeon).", "r²SCAN+rVV10 relaxation, 4 runs (158 atoms): 143 to 6,081 s each on 8 vCPUs (AMD EPYC, Intel Xeon).", "r²SCAN+rVV10 single point (158 atoms): 624 s on 8 vCPUs (Intel Xeon).", "rev-vdW-DF2 and RPBE single points (158 atoms): 346 s on 8 vCPUs (Intel Xeon)."]}